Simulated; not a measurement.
{"formula": "Mn3RhN", "space_group": "Pm-3m", "property": "surface energy and work function", "of": {"face": "(1 1 0)", "termination": "half a plane of Mn, with MnRhN at 1.40 Å beneath it as cut"}, "method": {"name": "r²SCAN on a slab", "program": "dft", "known_error": "In our r²SCAN tests on four faces of Fe and Ni, work functions were 0.25 to 1.0 eV too low, and Fe's mean surface energy matched measurement; other magnets' are untested."}, "notes": ["The slab was started in the crystal's magnetic order, and no other was tried at the face.", "The surface stress is rough: in our test on one face of a metal, it went from 0.8 to 1.9 N/m with the mesh and the thickness.", "The moments are sizes, for each element's outermost atoms, however deep those lie. Each is within a sphere whose radius is about 0.4 of its atom's shortest bond, so a change in that bond at the face changes the value by that alone.", "The cut leaves half of one plane on each side, and a face that ends in a whole plane can have very different values.", "The cut breaks 36.9 Mn–Mn (2.73 to 2.81 Å), 27.7 Mn–Rh (2.73 to 2.81 Å) and 9.2 Mn–N (1.98 Å) bonds per nm², for the two new faces together.", "The slab is bare and stoichiometric. A learned potential (PET-OMat) chose its cut and starting positions, from which r²SCAN relaxed it. A reconstruction may have been missed, and no other thickness was tried.", "The remaining notes are on the crystal's structure and ground state.", "r²SCAN can give a metal moments that are too large, or that the real one lacks, and can choose the wrong order.", "r²SCAN's large moments on Mn made several metals' volumes over 5% too large in our tests."], "caution": "The crystal's structure or ground state is in some doubt; see the notes after the results.", "values": {"surface_energy_J_per_m2": 1.93, "work_function_eV": 3.59, "tensile_surface_stress_averaged_over_directions_N_per_m": 1.4, "outer_atoms_move_out_from_slab_middle_A": {"Mn": -0.25}, "moment_within_spheres_of_topmost_atoms_μB": {"Mn": 3.79}, "their_moment_within_spheres_in_the_crystal_μB": {"Mn": 3.17}}, "structure": {"cell": {"a": 3.927}, "sites": [["Mn", "3c", 0, 0.5, 0.5], ["Rh", "1a", 0, 0, 0], ["N", "1b", 0.5, 0.5, 0.5]], "relaxed_in": "r²SCAN", "starting_structure": "a measured one from the Crystallography Open Database", "slab": {"atoms": 40, "thickness_A": 11.2, "surface_cell": {"a": 5.59, "b": 7.76, "gamma": 90.0}}}, "ground_state": {"method": "r²SCAN", "program": "dft", "energy_above_hull_meV_per_atom": 0, "magnetic_order": "antiferromagnetic"}, "notes_on_the_results": {"notes": ["Another cut of this face gives 1.91 J/m², as the mean of its two sides.", "The remaining notes are on the crystal's structure and ground state.", "Learned potentials relaxed some other structures of this formula and put them higher, and DFT didn't calculate them, so one may still be lower.", "In its magnetic order, a distortion strains the crystal by up to 1.2% and shifts atoms by up to 0.06 Å, which is averaged out in the structure that is given."]}, "run_times": {"this_property": ["The learned potential PET-OMat, first guess at the structure, which DFT may not use (10 atoms): 17 s on 4 vCPUs (AMD EPYC).", "The learned potential PET-OMat, screening and relaxations of candidate slabs, 3 runs (at most 96 atoms): from 44 s (1 face) to 2.2 min (7 faces) on 16 vCPUs, summing to 4.1 min.", "r²SCAN relaxation in a fixed cell, 5 runs (spin-polarised, cell with vacuum): from 60 s (20 atoms, 100 k-points, 5 steps) to 6.0 min (50 atoms, 28 k-points, 6 steps) on 16 vCPUs (AMD EPYC), summing to 16 min.", "r²SCAN single point, 8 runs (spin-polarised): from 23 s (10 atoms, 1,764 k-points) to 6.2 min (50 atoms, 60 k-points, cell with vacuum) on 16 vCPUs (AMD EPYC), summing to 17 min.", "Together these used 10 vCPU-hours.", "These runs were for 5 cuts of its faces together."]}}